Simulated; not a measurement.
{"material": "amorphous Zr₂Al₂O₇", "defect": "H in place of O", "method": "These results are calculated by density functional theory, in the hybrid HSE06 unless a key names another functional. The film is modelled by 6 periodic cells, with no surface, which were chosen from 8 for a low energy and a wide gap. First the learned potential PET-MAD-S 1.6 quenched them from the melt at about 60 K/ps, with springs to keep hot anions from pairing. r²SCAN then aged each by keeping whichever of over 100 local disturbances lowered it, and r²SCAN+rVV10 relaxed it to zero stress. Plain r²SCAN then relaxed its atoms once more. Each site is a random O atom of a cell. The film only relaxes about the defect, and isn't melted or annealed with it, so an impurity that was there during growth may be bonded otherwise. Our plane-wave PAW DFT code relaxed each charge at fixed volume and spin, first in r²SCAN (500 eV) from distorted starts and from the neighbouring charges' structures, and then in HSE06 (450 eV) from the best of those, at Γ. Spin–orbit coupling and zero-point motion are left out. Charged cells have Kumagai and Oba's correction, and vertical levels that of Gake et al., both in our own code, with the film's dielectric constants from perturbation theory in r²SCAN, at Γ in one to three of its cells.", "known_error": "In our tests, mostly on vacancies, H and main-group guests in oxides and nitrides, a site's thermodynamic level in HSE06 moved by 0.05 eV in VASP at the same structures (root mean square), by 0.2 in a cell four times as large, and by 0.2 with 60% more starts, which moved a mean of six sites by 0.1. Most hardly moved, and a few by 1 eV or more. Those starts moved HSE06's vertical levels by 0.4 eV, and formation energies in both HSE06 and r²SCAN by 0.2, apart from two sites in Si₃N₄. Where we compared them, HSE06's gaps of such cells lay from about 1.5 eV under measured ones (SiO₂ and AlN) to about 1 over (Nb₂O₅), so whether a level near an edge is in a real film's gap isn't settled.", "check_against_measurements": "In HSE06, eleven vertical levels in amorphous oxides were 0.9 eV from measured absorption, photoemission and detrapping energies (root mean square), which misses our bar of 0.6, though an absorption also has the attraction that these leave out. The error in a change was 1.2 eV, against 2.1 for predicting none. HSE06's thermodynamic levels in two silicate glasses failed against redox potentials in melts: under 80% of pairs were in order, and changes were worse than predicting none. A melt compensates each charge and these cells don't, and the errors follow the defect's charge, by about 1 eV for each unit.", "definitions": "A level is the Fermi level at which two relaxed charges are equal in energy, whatever barrier lies between them. A vertical level keeps the atoms of its first charge, and has no attraction between electron and hole. Each method's edges are its own highest filled and lowest empty levels of the same cell with nothing added. They can be tail states, and they and the film's own traps can lie on the miscoordinated atoms that a fast quench leaves. U is the level at which a charge gains an electron less that at which it loses one. It is given only at sites where every carrier is on or beside the defect, so its mean needn't be the difference of the mean levels. A carrier counts as spread if under about half of it lies in a sphere of 15 atoms' volume. So small a cell can't hold a shallow, hydrogen-like state. A state with no unpaired electron is spin-restricted. Each method has its own state of each charge, which is the lowest that it found, except that one with a spread carrier has to be 0.7 eV lower to count, and one with a carrier trapped elsewhere 0.5 eV. Charges that weren't tried can be lower, as the film itself can trap further carriers. A bond is any contact within 0.45 Å of the covalent radii's sum that no third atom bridges at over 80°. Formation energies have the Fermi level at the method's own valence edge, and exchange atoms with H₂ molecules and O₂ molecules. They leave out what the glass itself gained, where undoing the defect shows a gain. An atom's spin or share is that in its Voronoi cell.", "charges_tried": ["+1", "0", "−1"], "site": "3 of 6", "place_angstrom": [8.04, 10.95, 4.48], "bonds_of_the_O_that_was_there_in_r2scan": "Al at 1.73, Al at 1.83, Zr at 2.15, Zr at 2.79 Å", "the_host_cells_atoms_by_number_of_bonds_in_r2scan": {"Al": {"4": 6, "5": 11, "6": 3}, "O": {"2": 1, "3": 41, "4": 27, "5": 1}, "Zr": {"6": 5, "7": 9, "8": 6}}, "structure_before_relaxing_made_from_the_r2scan_host": {"lattice_angstrom": [[10.714, -0.112, -0.117], [-0.111, 10.955, 0.181], [-0.117, 0.184, 10.579]], "positions_angstrom": {"Al1": [8.22, 5.97, 4.53], "Al2": [-0.12, 9.54, 8.45], "Al3": [1.67, 11.92, 8.99], "Al4": [3.03, 5.37, 9.95], "Al5": [2.36, 6.04, 5.57], "Al6": [3.88, 1.42, 3.73], "Al7": [2.24, 8.37, 7.06], "Al8": [3.09, 9.42, 4.25], "Al9": [5.32, 5.04, 1.35], "Al10": [0.44, 10.5, 5.94], "Al11": [8.19, 6.18, 1.5], "Al12": [6.21, 10.92, 4.42], "Al13": [10.07, 7.25, 6.2], "Al14": [9.05, 4.87, 7.51], "Al15": [2.43, 8.72, 9.98], "Al16": [0.48, 9.7, 2.77], "Al17": [6.4, 0.67, 9.99], "Al18": [9.58, 0.92, 4.0], "Al19": [8.04, 8.99, 10.18], "Al20": [10.27, 1.46, 7.39], "O21": [3.46, 7.43, 6.14], "O22": [1.35, 4.75, 6.34], "O23": [5.18, 2.95, 7.46], "O24": [4.55, 4.38, 10.53], "O25": [7.58, 3.0, 1.59], "O26": [10.49, 10.19, 4.18], "O27": [0.03, 1.33, 9.42], "O28": [7.52, 8.66, 8.51], "O29": [3.18, 10.85, 3.2], "O30": [9.52, 5.05, 0.88], "O31": [9.71, 9.64, 9.77], "O32": [1.08, 7.31, 6.11], "O33": [3.54, 7.08, 9.63], "O34": [7.69, 10.77, 10.78], "O35": [8.66, 0.64, 7.5], "O36": [5.28, 4.23, 2.88], "O37": [4.25, 8.09, 3.63], "O38": [9.62, 4.55, 9.16], "O39": [3.62, 9.01, 1.01], "O40": [9.45, 2.41, 0.06], "O41": [1.24, 5.3, 9.75], "O42": [9.86, 9.13, 6.68], "O43": [9.32, 5.28, 5.77], "O44": [4.66, 10.03, 5.07], "O45": [3.22, 2.28, 2.34], "O46": [9.79, 1.19, 2.27], "O47": [10.56, 1.17, 5.52], "O48": [6.85, 3.41, 5.56], "O49": [5.54, 9.14, 7.09], "O50": [0.85, 3.25, 1.36], "O51": [8.86, 7.26, 0.18], "O52": [2.43, 5.87, 3.78], "O53": [8.99, 2.66, 4.07], "O54": [9.31, 3.02, 7.04], "O55": [4.94, 0.8, 0.14], "O56": [1.74, 8.62, 3.27], "O57": [7.41, 7.53, 2.46], "O58": [2.77, 5.2, 1.28], "O59": [2.07, 10.51, 10.01], "O60": [8.18, 5.06, 3.06], "O61": [6.55, 6.13, 5.12], "O62": [6.73, 2.38, 9.48], "O63": [6.9, 5.35, 0.56], "O64": [1.14, 8.31, 8.6], "O65": [1.11, 2.54, 7.71], "O66": [3.78, 1.5, 5.49], "O67": [9.22, 7.45, 4.58], "O68": [6.28, -2.27, 10.36], "O69": [6.42, 0.61, 5.99], "O70": [7.17, 8.8, 5.33], "O71": [0.19, 4.42, 3.54], "O72": [3.35, 1.3, 7.99], "O73": [9.58, 9.36, 1.94], "O74": [1.88, 2.93, 4.71], "O75": [3.47, 9.21, 8.28], "O76": [1.38, 7.54, 0.54], "O77": [9.65, 6.64, 7.86], "O78": [4.77, 6.65, 1.66], "O79": [1.06, -0.05, 1.41], "O80": [2.39, 2.13, 10.19], "O81": [5.61, 6.62, 7.51], "O82": [6.43, 9.87, 2.97], "O83": [0.66, 10.96, 7.73], "O84": [7.36, 4.45, 8.02], "O85": [3.86, 4.81, 5.86], "O86": [3.2, 4.16, 8.53], "O87": [5.94, 11.2, 8.5], "O88": [2.13, 9.81, 5.86], "O89": [5.67, 1.46, 3.52], "Zr90": [3.04, 0.32, 0.98], "Zr91": [10.71, 3.5, 5.26], "Zr92": [9.77, 0.45, 11.0], "Zr93": [5.72, 4.83, 6.61], "Zr94": [4.5, 0.0, 6.83], "Zr95": [7.2, 2.18, 7.24], "Zr96": [2.76, 7.1, 2.16], "Zr97": [7.54, 9.91, 7.02], "Zr98": [5.23, 8.06, 8.8], "Zr99": [9.63, 3.32, 2.13], "Zr100": [2.14, 3.94, 2.8], "Zr101": [8.36, 9.04, 3.54], "Zr102": [10.45, 6.58, 9.86], "Zr103": [5.53, 8.5, 1.83], "Zr104": [5.37, 7.84, 5.46], "Zr105": [7.83, 4.01, 10.19], "Zr106": [4.36, 2.7, 9.4], "Zr107": [0.49, 3.38, 9.95], "Zr108": [6.79, 3.18, 3.46], "Zr109": [2.87, 3.12, 6.61], "H110": [8.04, 10.95, 4.48]}}, "gap_in_hse06_ev": 5.06, "gap_in_r2scan_ev": 3.94, "levels": [{"charges": "+1/0", "above_valence_edge_in_hse06_ev": 4.41, "below_conduction_edge_in_hse06_ev": 0.65, "above_valence_edge_in_r2scan_ev": 3.61, "notes_on_hse06": ["Here a carrier lies mainly on the film's atoms beyond the defect's first neighbours at charge 0, in a trap that the film has anyway or that the defect made."]}, {"charges": "0/−1", "above_valence_edge_in_hse06_ev": 4.6, "below_conduction_edge_in_hse06_ev": 0.46, "above_valence_edge_in_r2scan_ev": 3.86, "notes_on_hse06": ["Here a carrier lies mainly on the film's atoms beyond the defect's first neighbours at charge 0 and −1, in a trap that the film has anyway or that the defect made."]}], "states_in_hse06": [{"charge": "+1", "unpaired_electrons": 0, "lowest_of_the_charges_tried_at_fermi_levels": "below 4.41 eV", "formation_energy_in_hse06_ev": 1.35, "formation_energy_in_r2scan_ev": 2.31, "correction_included_in_hse06_ev": 0.06, "bonds_of_the_added_H": "Al at 1.64, Al at 1.93, Zr at 2.24 Å", "unpaired_electrons_tried_in_either_method": [0], "starts": {"HSE06": 1, "r²SCAN": 6}, "largest_force_ev_per_angstrom": 0.039, "relaxed_positions_of_atoms_that_moved_over_0.15_angstrom": {"O70": [7.14, 9.2, 5.23], "H110": [8.06, 11.07, 4.25]}}, {"charge": "0", "unpaired_electrons": 1, "carriers": "some trapped elsewhere in the film", "lowest_of_the_charges_tried_at_fermi_levels": "above 4.41 eV and below 4.60 eV", "formation_energy_in_hse06_ev": 5.76, "formation_energy_in_r2scan_ev": 5.92, "bonds_of_the_added_H": "Al at 1.63, Al at 1.96, Zr at 2.22 Å", "atoms_with_most_spin": [{"atom": "Zr104", "spin": 0.38, "from_the_added_atom_angstrom": 4.5, "bonds": "O at 2.06, O at 2.07, O at 2.09, O at 2.27, O at 2.34, O at 2.34, O at 2.40 Å"}, {"atom": "Zr93", "spin": 0.27, "from_the_added_atom_angstrom": 6.0, "bonds": "O at 2.02, O at 2.02, O at 2.11, O at 2.13, O at 2.21, O at 2.29 Å"}], "other_minima": [{"uncorrected_energy_over_this_in_hse06_ev": 0.11, "unpaired_electrons": 1}], "unpaired_electrons_tried_in_either_method": [1], "starts": {"HSE06": 4, "r²SCAN": 9}, "largest_force_ev_per_angstrom": 0.017, "relaxed_positions_of_atoms_that_moved_over_0.15_angstrom": {"Al12": [6.14, 10.77, 4.5], "O61": [6.7, 6.24, 5.19], "O70": [7.18, 9.24, 5.25], "Zr97": [7.55, 9.98, 7.16], "H110": [8.06, 11.09, 4.19]}}, {"charge": "−1", "unpaired_electrons": 2, "carriers": "some trapped elsewhere in the film", "lowest_of_the_charges_tried_at_fermi_levels": "above 4.60 eV", "formation_energy_in_hse06_ev": 10.36, "formation_energy_in_r2scan_ev": 9.78, "correction_included_in_hse06_ev": 0.15, "bonds_of_the_added_H": "Al at 1.62, Al at 1.87, Zr at 2.38 Å", "atoms_with_most_spin": [{"atom": "Zr95", "spin": 0.51, "from_the_added_atom_angstrom": 3.9, "bonds": "O at 2.17, O at 2.18, O at 2.21, O at 2.24, O at 2.28, O at 2.29, O at 2.38 Å"}, {"atom": "Zr104", "spin": 0.44, "from_the_added_atom_angstrom": 4.3, "bonds": "O at 2.05, O at 2.06, O at 2.12, O at 2.15, O at 2.23, O at 2.27 Å"}, {"atom": "Zr103", "spin": 0.17, "from_the_added_atom_angstrom": 4.4, "bonds": "O at 2.00, O at 2.04, O at 2.05, O at 2.18, O at 2.19, O at 2.23 Å"}, {"atom": "Zr105", "spin": 0.15, "from_the_added_atom_angstrom": 5.7, "bonds": "O at 2.07, O at 2.10, O at 2.13, O at 2.16, O at 2.20, O at 2.27, O at 2.43 Å"}], "other_minima": [{"uncorrected_energy_over_this_in_hse06_ev": 0.26, "unpaired_electrons": 0}, {"uncorrected_energy_over_this_in_hse06_ev": 0.4, "unpaired_electrons": 2}], "unpaired_electrons_tried_in_either_method": [0, 2], "starts": {"HSE06": 3, "r²SCAN": 16}, "largest_force_ev_per_angstrom": 0.028, "relaxed_positions_of_atoms_that_moved_over_0.15_angstrom": {"O26": [10.32, 10.16, 4.18], "O37": [4.07, 8.18, 3.56], "O48": [6.86, 3.61, 5.52], "O49": [5.61, 9.01, 7.01], "O54": [9.44, 3.07, 6.97], "O61": [6.59, 6.32, 5.31], "O62": [6.58, 2.33, 9.52], "O67": [9.1, 7.5, 4.66], "O70": [7.19, 9.34, 5.23], "O81": [5.53, 6.45, 7.96], "O82": [6.5, 10.0, 2.91], "O87": [5.87, 10.86, 8.6], "Zr95": [7.29, 2.37, 7.25], "Zr97": [7.5, 9.97, 7.19], "Zr104": [5.37, 7.98, 5.26], "H110": [8.0, 11.22, 4.28]}}]}